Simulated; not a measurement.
{"formula": "ZnGa2SiAs4", "space_group": "I-42m", "property": "point defect", "of": {"defect": "Si on Ga's site"}, "method": {"name": "HSE06 supercell at one k-point, with the atoms held where r²SCAN left them after a search in PBEsol, and corrected for its size", "program": "VASP 6.6.1, with our DFT code for the band gap and the permittivities, and pydefect 0.10.1 for the correction", "known_error": "This sort of defect wasn't checked systematically, but donors' levels deeper than 0.1 eV were 0.3 eV from measured ones on average, and anion vacancies' 0.5 eV."}, "notes": ["Only the nearest neighbours are listed, so longer bonds may be left out.", "A shallow level's depth isn't the hybrid's own, since the model takes its mass and permittivity from the study in r²SCAN.", "The remaining notes are on the crystal's structure and ground state.", "The gap in r²SCAN is typically 20 to 30% too narrow, by our tests."], "values": {"host_band_gap_eV": 1.68, "stable_charges": [1, 0], "transition_levels": [{"charges": "+1/0", "above_valence_band_eV": 1.68, "below_conduction_band_eV": 0.0, "kind": "shallow donor"}]}, "structure": {"cell": {"a": 5.637, "c": 11.126}, "sites": [["Zn", "2a", 0, 0, 0], ["Ga", "4d", 0, 0.5, 0.25], ["Si", "2b", 0, 0, 0.5], ["As", "8i", 0.2435, 0.2435, 0.3781]], "relaxed_in": "r²SCAN", "starting_structure": "a calculated one from the Alexandria database"}, "ground_state": {"method": "r²SCAN", "program": "our DFT code", "energy_above_hull_meV_per_atom": 1, "magnetic_order": "none"}, "notes_on_the_results": {"notes": ["Charges from +1 to −3 were calculated, in a supercell of 48 atoms whose images lie 10.5 Å apart. There, at one mean-value k-point, away from Γ, VASP relaxed 19 defect structures with PBEsol, and then, with r²SCAN, the best at each charge that the defect held. A relaxation stops, often at its first step in the second functional, once it is predicted to gain under 4 meV more in the first or 8 meV in the second, and that gain is counted. One that runs out of steps may have up to 50 meV left. The size correction (after Kumagai and Oba) uses a static permittivity of 13.1.", "VASP then ran HSE06 on three of the defect's structures and on the perfect cell, with the atoms held. Those are the states that were stable in r²SCAN or might become so, and the hybrid hasn't tested any other charge. The valence-band top is the perfect cell's highest level, moved by r²SCAN's step from its k-point to the true top, and the gap of 1.7 eV is HSE06's by our DFT code.", "As the Fermi level rises through the gap, the defect's charge goes from +1 to 0. (+1/0) is shallow: no deeper state of its electron was found, and a hydrogen-like model with a calculated band mass of 0.1 free-electron masses binds it by under 0.01 eV. No negative state was found to be stable in the gap (though the crossing (+1/−1) lies only 0.18 eV inside the conduction band).", "Counting from the valence-band top, the study from r²SCAN's energies, in the same gap, has (+1/0) shallow, under 0.01 eV from the conduction-band bottom by a hydrogen-like model.", "At a charge of +1, it has 4 As at 2.39 Å, where Ga had 4 As at 2.45 Å."]}, "run_times": {"this_property": ["Our DFT code, r²SCAN single point (8 atoms, 75 k-points): 11 s on 4 vCPUs (AMD EPYC).", "Our DFT code, HSE06 single point with band energies (8 atoms, 5×5×5 k-mesh, bands at 3 k-points): 82 s on 16 vCPUs (AMD EPYC).", "Our DFT code, r²SCAN single point with band energies (8 atoms, 5×5×5 k-mesh, bands at 4 k-points): 11 s on 4 vCPUs (AMD EPYC).", "Our DFT code, r²SCAN DFPT Γ-point phonons, permittivity and Born charges with their ground state (8 atoms, 147 k-points, 8×8×8 k-mesh for the density and further k-points of its own for the field's response): 42 s on 16 vCPUs (AMD EPYC).", "pydefect, finite-size charge corrections, 26 runs: 2 to 12 s each on 4 vCPUs, summing to 1.7 min.", "Its runs, timed or not, include those on the perfect crystal, and the semilocal search for the defect's structures."]}}